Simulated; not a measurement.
{"formula": "MgZn2S3", "space_group": "Imm2", "property": "point defect", "of": {"defect": "S vacancy", "site": ["S", "4d", 0, 0.1716, 0.2585]}, "method": {"name": "DD-RSH-CAM supercell at one k-point, with the atoms held where r²SCAN left them after a search in PBEsol, and corrected for its size", "program": "VASP 6.6.1, with our DFT code for the band gap and the permittivities, and pydefect 0.10.1 for the correction", "known_error": "Seven anion vacancies' levels were 0.2 eV from measured ones on average."}, "notes": ["The remaining notes are on the crystal's structure and ground state.", "The gap in r²SCAN is typically 20 to 30% too narrow, by our tests."], "caution": "Some of these results are doubtful; see the notes after them.", "structure": {"cell": {"a": 3.869, "b": 11.63, "c": 5.489}, "sites": [["Mg", "2a", 0, 0, 0], ["Zn", "4d", 0, 0.3315, 0.001], ["S", "2b", 0, 0.5, 0.2335], ["S", "4d", 0, 0.1716, 0.2585]], "relaxed_in": "r²SCAN", "starting_structure": "a calculated one from the Alexandria database"}, "values": {"host_band_gap_eV": 4.52, "stable_charges": [2, 0, -1, -2], "transition_levels": [{"charges": "+2/0", "above_valence_band_eV": 2.44, "below_conduction_band_eV": 2.08}, {"charges": "0/-1", "above_valence_band_eV": 3.9, "below_conduction_band_eV": 0.62}, {"charges": "-1/-2", "above_valence_band_eV": 4.26, "below_conduction_band_eV": 0.26}]}, "ground_state": {"method": "r²SCAN", "program": "our DFT code", "energy_above_hull_meV_per_atom": 21, "magnetic_order": "none"}, "notes_on_the_results": {"notes": ["Charges from +2 to −2 were calculated, in a supercell of 48 atoms whose images lie 9.5 Å apart. There, at one mean-value k-point, away from Γ, VASP relaxed 14 defect structures with PBEsol, and then, with r²SCAN, the best at each charge that the defect held. A relaxation stops, often at its first step in the second functional, once it is predicted to gain under 4 meV more in the first or 8 meV in the second, and that gain is counted. One that runs out of steps may have up to 50 meV left. The size correction (after Kumagai and Oba) uses a static permittivity of 7.7 to 7.9 by axis. Of two sites it is on the one that is lowest at a charge of +2, by 0.26 eV in PBEsol. Its other charges were started only there, and on another site its levels may differ.", "VASP then ran DD-RSH-CAM on five of the defect's structures and on the perfect cell, with the atoms held. Those are the states that were stable in r²SCAN or might become so, and the hybrid hasn't tested any other charge. The valence-band top is the perfect cell's highest level, moved by r²SCAN's step from its k-point to the true top, and the gap of 4.5 eV is DD-RSH-CAM's by our DFT code. DD-RSH-CAM's share of exact exchange falls from 100% at short range to 21% at long range, which is the inverse of the crystal's electronic permittivity, and is half way between at 0.4 Å.", "As the Fermi level rises through the gap, the defect's charge goes from +2 to 0, then −1, then −2. (+2/0) lies 2.44 eV above the valence-band top and 2.08 eV below the conduction-band bottom. It takes more than one electron at once (negative U), and there the charge +1 lies 0.23 eV higher. (0/−1) lies 3.90 eV above the valence-band top and 0.62 eV below the conduction-band bottom. (−1/−2) lies 4.26 eV above the valence-band top and 0.26 eV below the conduction-band bottom.", "Counting from the valence-band top, the study from r²SCAN's energies, in HSE06's gap of 3.7 eV, has (+2/0) at 1.90 eV; (0/−1) at 3.27 eV; (−1/−2) at 3.50 eV. That puts (+2/0) 1.79 eV, (0/−1) 0.43 eV and (−1/−2) 0.20 eV below HSE06's conduction-band bottom.", "At a charge of +2, its 3 nearest Zn (at first 2.34 Å away) move about 0.6 Å outwards, and its nearest Mg (at first 2.45 Å away) moves about 0.6 Å outwards. At a charge of 0, its 3 nearest Zn (at first 2.34 Å away) move by up to 0.5 Å outwards and 0.5 Å inwards, and its nearest Mg (at first 2.45 Å away) moves about 0.25 Å inwards. At a charge of −1, with one unpaired electron and 57% of the atoms' spin on three Zn, its 3 nearest Zn (at first 2.34 Å away) move by 0.3 to 0.6 Å inwards, and its nearest Mg (at first 2.45 Å away) moves about 0.4 Å inwards. At a charge of −2, its 3 nearest Zn (at first 2.34 Å away) move about 0.45 Å inwards, and its nearest Mg (at first 2.45 Å away) moves about 0.35 Å inwards.", "That near the conduction-band bottom, and at so high a charge, (−1/−2) may not lie in the gap at all, given the error of the correction for the cell's size.", "Another form of this crystal is 4 meV per atom lower, so this one may be unstable to a distortion that this supercell can't hold."]}, "run_times": {"this_property": ["Our DFT code, r²SCAN DFPT permittivity and Born charges with their ground state (6 atoms, 72 k-points, further k-points of its own for the field's response): 30 s on 4 vCPUs (AMD EPYC).", "Our DFT code, RPA@r²SCAN dielectric matrix at one q-point with its ground state (6 atoms, 9 k-points, 1,108 empty bands, 150 eV screening cutoff): 28 s on 16 vCPUs (AMD EPYC).", "Our DFT code, DD-RSH-CAM single point (6 atoms, 48 k-points): 23 s on 16 vCPUs (AMD EPYC).", "Our DFT code, r²SCAN single point (6 atoms, 72 k-points): 8 s on 4 vCPUs (AMD EPYC).", "Our DFT code, HSE06 single point (6 atoms, 48 k-points): 18 s on 16 vCPUs (AMD EPYC).", "Our DFT code, r²SCAN single point with band energies (6 atoms, 144 k-points, bands at 4 k-points): 8 s on 4 vCPUs (AMD EPYC).", "Our DFT code, r²SCAN DFPT Γ-point phonons, permittivity and Born charges with their ground state (6 atoms, 72 k-points, further k-points of its own for the field's response): 30 s on 4 vCPUs (AMD EPYC).", "pydefect, finite-size charge corrections, 19 runs: 2 to 3 s each on 4 vCPUs, summing to 41 s.", "Its runs, timed or not, include those on the perfect crystal, and the semilocal search for the defect's structures."]}}